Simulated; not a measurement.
{"material": "amorphous SiO₂/largely crystalline HfO₂ with an oxide layer of 75% Gd and 25% Th", "family": "dipole layers between amorphous silica and largely crystalline hafnia", "design": {"dopant": "Gd", "codopant": "Th", "share": 25}, "added_cations_1e14_per_cm2": {"Gd": 5.44, "Th": 1.81}, "method": "Learned potentials made this structure. NEP89 quenched the two films, and PET-MAD relaxed them, and then, with every mass set to 25 u, melted the middle of the stack at 5000 K, held it at 3200 K for 4.5 ps, cooled it to 1400 K in 9 ps and then to 100 K, and relaxed it. r²SCAN in VASP at 420 eV (PAW, Γ point, dipole correction) then relaxed it for up to 12 steps, towards 0.12 eV/Å. Atoms tagged 0 stayed where the potentials put them, and those tagged 2 moved as one body. A threshold shift is the vacuum step of a blank, which is the same stack with a layer of HfO₂, less this stack's. The learned potential is poor for open 4f shells, so it melted Y in place of Gd, and only the DFT relaxation tells the two apart. There Gd is trivalent, with its 4f electrons held in the core, so their levels are left out of the gap. Our DFT code has no PAW file of Eu, Gd or Yb with 4f in the core, so VASP calculated these cells. The undoped ones are our DFT code's.", "check_against_measurements": "This method missed its check: for six elements, differences between mean shifts were 0.32 V off, where 0.25 was allowed and predicting no change gives 0.44. That supports a large change's direction, and not its size. The other quantities are unchecked. Measured with Gd alone, in other stacks: about −0.35 V from a cap of unknown dose, though +0.11 V without the gate's silicon overlayer (Caraveo-Frescas et al., Applied Physics Letters, 2012). No measured shift was compared for Th.", "limits": "There is no silicon channel, gate metal or fixed charge, and the layer was put at the interface by hand. The potentials have no explicit long-range electrostatics. PET-MAD's energies favour large dipoles more than r²SCAN's do, so it probably exaggerates differences between layers. The slab's free faces can set its gap. The melt's height is fixed by an assumed volume for each oxide, which the added thickness mostly repeats.", "note": "This is one small glass. Its step scatters from glass to glass by 0.6 to 1.2 V, depending on the layer, so only the mean of many is a prediction. A state's shares are of its weight inside VASP's PAW spheres, and another division would give other shares.", "zero_of_the_shifts": "The blank only adds HfO₂ to HfO₂, which should shift nothing, yet its vacuum step lies 0.26 ± 0.05 V from that of the stack with no layer, for an unknown cause. So the zero of these shifts is unsure by about that much, and those from the blank were mostly more negative than the measured ones.", "threshold_shift_of_all_cells_V": {"mean": -0.355, "standard_error": 0.073, "cells": 128, "mean_from_the_stack_with_no_layer": -0.09}, "r2SCAN": {"vacuum_step_hafnia_less_silica_eV": -1.064, "slab_gap_eV": 4.212, "highest_filled_state_shares": {"Si": 0.0, "O": 0.88, "Hf": 0.09, "Gd": 0.02, "Th": 0.0}, "lowest_empty_state_shares": {"Si": 0.0, "O": 0.13, "Hf": 0.85, "Gd": 0.01, "Th": 0.01}, "threshold_shift_V": -1.018, "largest_force_left_eV_per_angstrom": 0.077, "dopants": {"Gd": {"effective_coordination_number": 4.9, "oxygen_bond_angstrom": 2.278, "share_of_its_oxygens_on_Si": 0.44, "share_of_its_oxygens_on_Hf": 0.56}, "Th": {"effective_coordination_number": 4.84, "oxygen_bond_angstrom": 2.302, "share_of_its_oxygens_on_Si": 0.5, "share_of_its_oxygens_on_Hf": 0.4}}, "Si_O_Si_bridges": 39, "oxygens_on_one_Si": 18, "O_O_bonds": 0}, "structure_from_the_learned_potentials": {"cell_angstrom": [10.5, 10.5, 29.0], "elements": "Si Si Si O O Si O Si O O O O O Si O Si O Si O O O Si O O Si O O O O O Si Si Si O Si Si O Si O O O O Si O Si O O O O O Si Si O O O Si Si O O O Si O O Si O O O O O O O O Hf O O O Hf O O O O O O O O O O O Hf Hf O O O O Hf O Hf Hf Hf Hf Hf O O O O Hf O Hf O Hf Hf O O O O Hf O O Hf O Hf Hf Hf O O Hf Hf O Hf Hf O O O O Hf O O O O O O O O O Gd Gd Th O O Gd Gd Gd O O Th O O O O O O O O Gd O", "tags": "100000100111101010100010000011111100110000011010001111111110111101101000122212212212222111111221112121211212122211211122211221112212212111221221111111111111111111111", "positions_angstrom": [[5.352, 7.752, 14.09], [4.351, 6.326, 8.66], [2.448, 8.462, 7.812], [2.838, 4.144, 5.972], [7.627, 9.33, 5.114], [5.653, 1.527, 7.561], [5.107, 0.868, 8.938], [7.677, 0.293, 5.808], [6.146, 0.677, 6.242], [3.053, 8.259, 16.56], [4.275, 6.742, 14.737], [3.974, 6.136, 10.251], [3.053, 10.179, 12.914], [7.079, 5.138, 5.914], [7.644, 2.842, 13.484], [1.261, 4.443, 6.221], [2.061, 4.458, 10.078], [0.442, 7.311, 6.162], [4.26, 9.495, 10.6], [1.574, 8.473, 6.428], [0.241, 3.421, 5.42], [9.214, 2.897, 5.737], [7.411, 4.33, 11.237], [8.537, 1.519, 5.078], [8.112, 7.9, 5.744], [5.745, 7.101, 8.502], [7.882, 7.853, 7.365], [10.353, 6.924, 7.613], [0.694, 2.381, 9.645], [8.368, 9.98, 11.606], [0.023, 7.75, 9.122], [9.412, 10.303, 10.441], [8.641, 5.274, 10.77], [0.22, 6.898, 10.466], [7.291, 6.694, 8.354], [4.309, 4.074, 6.65], [5.577, 0.526, 12.313], [7.991, 1.927, 14.794], [3.362, 9.729, 8.16], [4.557, 2.524, 6.962], [8.149, 4.062, 5.352], [8.451, 0.153, 7.226], [8.473, 1.536, 8.094], [9.546, 9.037, 9.431], [3.824, 0.019, 9.471], [7.405, 5.312, 7.506], [1.456, 8.494, 9.046], [3.285, 7.091, 7.726], [7.002, 2.208, 8.164], [9.685, 7.836, 5.31], [4.456, 9.845, 12.195], [1.405, 1.531, 10.82], [8.066, 6.469, 9.76], [5.535, 9.104, 14.949], [1.707, 2.382, 12.194], [2.267, 3.532, 13.265], [3.389, 4.76, 10.937], [8.83, 1.104, 9.613], [0.356, 0.299, 11.147], [4.376, 4.826, 8.085], [2.826, 7.176, 15.382], [9.794, 4.468, 9.951], [2.608, 4.972, 12.429], [0.714, 3.972, 9.356], [0.984, 4.418, 7.841], [4.488, 3.616, 11.141], [2.769, 1.029, 10.133], [9.368, 2.627, 7.334], [8.91, 0.668, 14.366], [7.318, 6.586, 5.18], [1.026, 5.926, 5.584], [5.529, 4.662, 5.724], [0.841, 9.666, 19.727], [3.759, 6.343, 22.1], [6.246, 1.097, 23.859], [3.759, 9.843, 22.102], [6.536, 2.541, 19.769], [6.289, 6.344, 21.902], [1.042, 6.339, 21.923], [5.659, 3.348, 17.815], [6.245, 4.595, 23.856], [3.447, 1.09, 23.92], [0.636, 2.615, 17.88], [8.686, 8.091, 23.922], [1.001, 4.59, 23.879], [6.246, 8.1, 23.852], [9.016, 2.836, 22.108], [5.02, 8.354, 12.63], [6.475, 10.008, 19.78], [3.632, 8.315, 18.447], [2.066, 7.883, 19.605], [10.358, 4.542, 20.324], [2.068, 4.912, 19.1], [6.288, 9.85, 21.898], [2.298, 6.34, 23.503], [8.626, 2.621, 16.149], [0.712, 6.33, 19.733], [7.486, 4.316, 17.073], [10.133, 1.088, 22.403], [2.505, 1.33, 17.333], [7.539, 9.842, 23.487], [9.999, 9.762, 18.273], [1.043, 9.842, 21.922], [5.181, 1.073, 20.24], [3.175, 3.417, 16.78], [2.298, 2.839, 23.502], [10.344, 6.31, 17.936], [10.13, 4.588, 22.405], [4.956, 8.177, 20.272], [7.539, 6.341, 23.49], [2.298, 9.841, 23.503], [9.015, 9.839, 22.106], [10.165, 8.032, 20.294], [7.282, 6.023, 18.116], [6.29, 2.84, 21.9], [1.172, 3.023, 19.83], [0.208, 1.162, 20.137], [8.132, 3.325, 18.736], [7.538, 2.838, 23.489], [3.446, 8.091, 23.919], [4.877, 4.593, 22.383], [3.916, 4.296, 18.544], [6.119, 6.568, 19.704], [1.043, 2.835, 21.92], [3.761, 2.842, 22.104], [6.094, 10.264, 16.489], [4.798, 2.847, 15.635], [1.487, 0.702, 15.829], [4.876, 8.094, 22.381], [4.878, 1.093, 22.383], [5.305, 9.368, 18.1], [1.002, 8.092, 23.88], [8.685, 4.588, 23.92], [10.071, 8.527, 13.442], [10.132, 8.091, 22.405], [7.841, 1.044, 20.251], [7.436, 8.198, 19.542], [8.87, 5.216, 15.728], [1.002, 1.092, 23.88], [8.688, 1.087, 23.921], [2.114, 5.892, 16.034], [9.016, 6.34, 22.11], [3.445, 4.592, 23.918], [6.996, 0.73, 18.056], [0.637, 6.76, 12.529], [7.698, 5.051, 13.799], [8.039, 9.245, 13.662], [3.017, 2.544, 19.243], [3.617, 3.038, 14.033], [1.316, 9.981, 14.069], [6.253, 2.461, 11.515], [8.757, 7.913, 17.82], [1.913, 7.79, 14.192], [2.476, 10.215, 18.599], [0.52, 4.511, 16.379], [6.821, 7.064, 13.918], [1.045, 3.957, 14.244], [4.316, 1.034, 16.519], [6.224, 4.285, 15.443], [4.47, 6.358, 18.442], [7.839, 9.157, 16.217], [9.186, 5.78, 12.267], [6.471, 1.442, 15.269], [9.138, 1.328, 18.264], [5.32, 4.516, 20.167]]}, "structure_after_r2SCAN": {"cell_angstrom": [10.5, 10.5, 29.0], "elements": "Si Si Si O O Si O Si O O O O O Si O Si O Si O O O Si O O Si O O O O O Si Si Si O Si Si O Si O O O O Si O Si O O O O O Si Si O O O Si Si O O O Si O O Si O O O O O O O O Hf O O O Hf O O O O O O O O O O O Hf Hf O O O O Hf O Hf Hf Hf Hf Hf O O O O Hf O Hf O Hf Hf O O O O Hf O O Hf O Hf Hf Hf O O Hf Hf O Hf Hf O O O O Hf O O O O O O O O O Gd Gd Th O O Gd Gd Gd O O Th O O O O O O O O Gd O", "tags": "100000100111101010100010000011111100110000011010001111111110111101101000122212212212222111111221112121211212122211211122211221112212212111221221111111111111111111111", "positions_angstrom": [[5.224, 7.474, 13.888], [4.351, 6.326, 8.66], [2.448, 8.462, 7.812], [2.838, 4.144, 5.972], [7.627, 9.33, 5.114], [5.653, 1.527, 7.561], [5.123, 0.877, 8.96], [7.677, 0.293, 5.808], [6.146, 0.677, 6.242], [3.006, 8.007, 16.37], [4.145, 6.469, 14.524], [3.96, 6.051, 10.232], [2.976, 10.059, 12.751], [7.079, 5.138, 5.914], [7.61, 2.535, 13.228], [1.261, 4.443, 6.221], [2.065, 4.307, 10.055], [0.442, 7.311, 6.162], [4.284, 9.393, 10.499], [1.574, 8.473, 6.428], [0.241, 3.421, 5.42], [9.214, 2.897, 5.737], [7.382, 4.169, 11.089], [8.537, 1.519, 5.078], [8.112, 7.9, 5.744], [5.745, 7.101, 8.502], [7.882, 7.853, 7.365], [10.353, 6.924, 7.613], [0.68, 2.262, 9.517], [8.25, 9.928, 11.504], [0.04, 7.711, 9.115], [9.35, 10.233, 10.401], [8.602, 5.143, 10.671], [0.242, 6.792, 10.399], [7.291, 6.694, 8.354], [4.309, 4.074, 6.65], [5.562, 0.307, 12.278], [7.942, 1.638, 14.552], [3.362, 9.729, 8.16], [4.557, 2.524, 6.962], [8.149, 4.062, 5.352], [8.451, 0.153, 7.226], [8.473, 1.536, 8.094], [9.528, 8.975, 9.395], [3.839, -0.01, 9.459], [7.405, 5.312, 7.506], [1.455, 8.497, 9.047], [3.285, 7.091, 7.726], [7.002, 2.208, 8.164], [9.685, 7.836, 5.31], [4.398, 9.678, 12.114], [1.355, 1.426, 10.728], [8.056, 6.414, 9.75], [5.429, 8.814, 14.764], [1.601, 2.278, 12.086], [2.206, 3.401, 13.134], [3.432, 4.622, 10.86], [8.788, 1.078, 9.61], [0.306, 0.202, 11.098], [4.376, 4.826, 8.085], [2.717, 6.983, 15.167], [9.778, 4.354, 9.875], [2.675, 4.816, 12.353], [0.711, 3.873, 9.315], [0.984, 4.418, 7.841], [4.535, 3.47, 11.003], [2.759, 0.962, 10.112], [9.368, 2.627, 7.334], [8.92, 0.406, 14.17], [7.318, 6.586, 5.18], [1.026, 5.926, 5.584], [5.529, 4.662, 5.724], [0.729, 9.327, 19.444], [3.639, 5.99, 21.79], [6.126, 0.744, 23.549], [3.639, 9.489, 21.791], [6.4, 2.18, 19.439], [6.168, 5.99, 21.592], [0.921, 5.986, 21.613], [5.519, 3.043, 17.513], [6.125, 4.241, 23.546], [3.326, 0.736, 23.61], [0.538, 2.267, 17.626], [8.566, 7.738, 23.612], [0.88, 4.236, 23.569], [6.126, 7.746, 23.542], [8.895, 2.483, 21.798], [4.866, 8.133, 12.463], [6.37, 9.681, 19.515], [3.535, 8.038, 18.238], [1.942, 7.552, 19.326], [10.263, 4.206, 20.036], [1.898, 4.58, 18.718], [6.168, 9.497, 21.588], [2.177, 5.987, 23.192], [8.542, 2.366, 15.906], [0.609, 6.002, 19.46], [7.365, 4.011, 16.812], [10.013, 0.735, 22.092], [2.408, 1.04, 17.101], [7.418, 9.488, 23.177], [9.905, 9.411, 17.995], [0.922, 9.488, 21.612], [5.057, 0.712, 19.961], [3.058, 3.124, 16.52], [2.177, 2.486, 23.192], [10.225, 5.975, 17.682], [10.01, 4.235, 22.095], [4.83, 7.832, 19.994], [7.418, 5.988, 23.179], [2.177, 9.487, 23.193], [8.895, 9.486, 21.796], [10.045, 7.684, 19.996], [7.12, 5.702, 17.84], [6.17, 2.486, 21.59], [1.06, 2.692, 19.548], [0.099, 0.818, 19.848], [7.983, 3.02, 18.478], [7.418, 2.484, 23.178], [3.326, 7.737, 23.609], [4.757, 4.24, 22.073], [3.784, 4.001, 18.257], [5.982, 6.228, 19.413], [0.923, 2.481, 21.61], [3.641, 2.488, 21.794], [5.944, 10.008, 16.262], [4.719, 2.538, 15.419], [1.376, 0.467, 15.606], [4.756, 7.741, 22.071], [4.758, 0.739, 22.072], [5.224, 9.048, 17.85], [0.882, 7.738, 23.57], [8.564, 4.234, 23.61], [9.934, 8.273, 13.272], [10.011, 7.737, 22.094], [7.729, 0.695, 19.964], [7.295, 7.863, 19.272], [8.754, 4.955, 15.537], [0.882, 0.739, 23.569], [8.568, 0.734, 23.611], [1.931, 5.719, 15.766], [8.896, 5.987, 21.8], [3.324, 4.239, 23.607], [6.796, 0.518, 17.824], [0.624, 6.497, 12.477], [7.593, 4.774, 13.567], [7.907, 8.994, 13.506], [2.914, 2.257, 18.991], [3.509, 2.798, 13.879], [1.106, 9.871, 13.767], [6.29, 2.181, 11.256], [8.629, 7.574, 17.533], [1.861, 7.699, 13.999], [2.362, 9.912, 18.354], [0.424, 4.252, 16.204], [6.695, 6.804, 13.695], [0.93, 3.885, 14.011], [4.21, 0.737, 16.272], [6.125, 3.969, 15.186], [4.324, 6.046, 18.184], [7.733, 8.973, 15.977], [9.132, 5.617, 12.158], [6.422, 1.144, 15.031], [9.03, 0.986, 17.956], [5.181, 4.175, 19.867]]}, "run_times": ["melt and quench of 2 cells with the learned potential PET-MAD, 64 runs (165 atoms): 2,091 to 6,829 s each on 4 vCPUs (AMD EPYC, Intel Xeon).", "r²SCAN relaxation in VASP, 128 runs (165 atoms): 1,042 to 4,880 s each on 16 vCPUs (AMD EPYC, Intel Xeon).", "HSE06 single point in VASP, 4 runs (165 atoms): 1,781 to 2,546 s each on 16 vCPUs (AMD EPYC)."]}